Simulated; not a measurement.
{"formula": "Li2Pb3US6", "space_group": "C2/m", "property": "effective masses", "method": {"name": "r²SCAN without spin–orbit coupling or phonons, as the bare bands' conductivity masses, averaged over each edge's carriers at 300 K", "program": "The DFT code and BoltzTraP2 26.3.1"}, "notes": ["A carrier's mass is the harmonic mean over directions.", "The distance to the next band is the least at one k-point, among the states within 0.1 eV of the edge.", "The moments are held in their order, which a real crystal may have lost at 300 K. Another order, even of nearly the same energy, can halve or double a heavy mass.", "In reality an actinide's 5f bands are much changed by spin–orbit coupling and by correlation, which are left out, so the figures for any edge that is made of them are only a rough guide.", "The remaining notes are on the crystal's structure and ground state.", "A partly filled 5f shell has several states in r²SCAN, and a calculation can end in one that is up to 0.1 eV per atom above the lowest, with another gap and another ranking of the magnetic orders.", "The ground state's moments on uranium are the spins alone, without the orbital moments that spin–orbit coupling brings. The real moments on uranium, and their order, may be quite different, or they may vanish.", "r²SCAN puts the filled 5f levels of uranium too high and the empty ones too low, so the real gap may be much wider than r²SCAN's.", "With spin–orbit coupling a gap in r²SCAN is usually too narrow, so it needn't be nearer the real one than the gap without.", "r²SCAN can choose the wrong magnetic order, or give one to a crystal that really has none."], "caution": "Some of these results are doubtful; see the notes after them.", "values": {"electron_mass_mₑ": 9.9, "electron_masses_by_direction_mₑ": {"along b": 6.7, "at 8° from the normal to the bc plane": 9.5, "at 8° from c": 21}, "electron_density_of_states_mass_mₑ": 10, "effective_density_of_conduction_states_at_300_K_per_cm3": 8e+20, "distance_to_the_next_conduction_band_of_its_spin_eV": 0.01, "hole_mass_mₑ": 7.1, "hole_masses_by_direction_mₑ": {"along a": 5.3, "normal to the ab plane": 6.9, "along b": 11}, "hole_density_of_states_mass_mₑ": 4.1, "effective_density_of_valence_states_at_300_K_per_cm3": 2.1e+20, "distance_to_the_next_valence_band_of_its_spin_eV": 0.0}, "structure": {"cell": {"a": 6.949, "b": 12.107, "c": 7.152, "beta": 107.91}, "sites": [["Li", "4g", 0, 0.1816, 0], ["Pb", "2c", 0, 0, 0.5], ["Pb", "4h", 0, 0.3331, 0.5], ["U", "2b", 0, 0.5, 0], ["S", "4i", 0.264, 0, 0.2453], ["S", "8j", 0.2378, 0.3404, 0.2189]], "relaxed_in": "r²SCAN", "starting_structure": "a calculated one from the Alexandria database"}, "ground_state": {"method": "r²SCAN", "program": "dft", "energy_above_hull_meV_per_atom": 27, "magnetic_order": "antiferromagnetic", "kind_of_order_is_decided_in_this_method": false}, "notes_on_the_results": {"notes": ["The gap of these bands, 0.94 eV, is well under HSE06's, 2.29, so their edges may be other states than the real ones, or have other shapes.", "The magnetic cell is twice as large as the crystal's primitive cell. That folds the bands, so the next band can be the same one, brought from another wavevector.", "The remaining notes are on the crystal's structure and ground state.", "The magnetic order is undecided, since the lowest states are too close to rank with confidence.", "The gap depends on the order: in r²SCAN and on the same k-points, another state, with a net moment of 2.0 μB per formula unit, has a gap that is 0.23 eV narrower."], "on_the_method": {"known_error": "We have no test on magnets or on bands as narrow as its electrons' and holes', whose masses depend strongly on the functional, and whose real carriers often hop as small polarons."}}, "run_times": {"this_property": ["r²SCAN single point with band energies, 6 runs (24 atoms, 80 k-points, spin-polarised): from 36 s (bands at 1 k-point) to 1.8 min (bands at 208 k-points) on 16 vCPUs, summing to 6.6 min.", "BoltzTraP2, band interpolation and Boltzmann transport (24 atoms, 10 bands, 288 irreducible k-points): 3 s on 4 vCPUs (Intel Xeon).", "Together these used 1.8 vCPU-hours."]}}